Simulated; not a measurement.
{"formula": "C2HAgN4O2", "space_group": "P2_1/c", "property": "effective masses", "method": {"name": "r²SCAN+rVV10 without spin–orbit coupling or phonons, as the bare bands' conductivity masses, averaged over each edge's carriers at 300 K", "program": "The DFT code and BoltzTraP2 26.3.1"}, "notes": ["The layers lie in the bc plane.", "A carrier's mass is the harmonic mean over directions.", "The distance to the next band is the least at one k-point, among the states within 0.1 eV of the edge.", "Coordinates of k are in the reciprocal axes of the conventional cell.", "The remaining notes are on the crystal's structure and ground state.", "r²SCAN+rVV10 puts Cu's and Ag's filled d levels too high, so such a compound's gap is typically 0.6 to 1.1 eV too narrow, and can close."], "caution": "Some of these results are doubtful; see the notes after them.", "values": {"electron_mass_mₑ": 7.3, "electron_masses_by_direction_mₑ": {"along a": 4.8, "along b": 5.8, "normal to the ab plane": 32}, "electron_mass_within_layers_mₑ": 9.8, "electron_density_of_states_mass_mₑ": 8.5, "effective_density_of_conduction_states_at_300_K_per_cm3": 6.2e+20, "conduction_bottom_at": "near k = (0.5, 0.33, 0)", "distance_to_the_next_conduction_band_eV": 0.0, "hole_mass_mₑ": 7.1, "hole_masses_by_direction_mₑ": {"along b": 4.9, "at 2° from c": 5.4, "at 2° from the normal to the bc plane": 30}, "hole_mass_within_layers_mₑ": 5.1, "hole_density_of_states_mass_mₑ": 7.6, "effective_density_of_valence_states_at_300_K_per_cm3": 5.2e+20, "valence_top_at": "Γ", "distance_to_the_next_valence_band_eV": 0.0}, "structure": {"cell": {"a": 3.337, "b": 11.471, "c": 11.364, "beta": 91.51}, "sites": [["Ag", "4e", 0.1324, 0.1237, 0.1291], ["C", "4e", 0.0577, 0.1176, 0.7465], ["C", "4e", 0.2939, 0.233, 0.8702], ["O", "4e", 0.4051, 0.6734, 0.9748], ["O", "4e", 0.49, 0.5793, 0.1398], ["N", "4e", 0.0957, 0.0591, 0.8484], ["N", "4e", 0.1765, 0.2285, 0.7564], ["N", "4e", 0.2492, 0.134, 0.9292], ["N", "4e", 0.4743, 0.1663, 0.4222], ["H", "4e", 0.0566, 0.5786, 0.8338]], "relaxed_in": "r²SCAN+rVV10", "starting_structure": "a measured one from the Crystallography Open Database"}, "ground_state": {"method": "r²SCAN+rVV10", "program": "dft", "energy_above_hull_meV_per_atom": 549, "magnetic_order": "none"}, "notes_on_the_results": {"notes": ["The gap of these bands, 1.59 eV, is well under HSE06's with spin–orbit coupling, 2.77, so their edges may be other states than the real ones, or have other shapes.", "The remaining notes are on the crystal's structure and ground state.", "Its volume ends 8% smaller and its cell's a ends 7% shorter than in the measured structure from which it began. The calculation leaves out thermal and zero-point expansion."], "on_the_method": {"known_error": "We have no test on bands as narrow as its electrons' and holes', whose masses depend strongly on the functional, and whose real carriers often hop as small polarons."}}, "run_times": {"this_property": ["r²SCAN+rVV10 single point with band energies, 7 runs (40 atoms, 24 k-points): from 9 s (bands at 2 k-points) to 66 s (bands at 320 k-points) on 16 vCPUs (AMD EPYC), summing to 4.4 min.", "BoltzTraP2, band interpolation and Boltzmann transport (40 atoms, 9 bands, 646 irreducible k-points): 24 s on 4 vCPUs (AMD EPYC).", "Together these used 72 vCPU-minutes."]}}